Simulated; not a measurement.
{"film": "amorphous Ta₂O₅", "gas": "O₂", "method": "Plane-wave PAW DFT in VASP 6.6.1, at Γ, in fixed periodic cells with one neutral molecule or atom of the gas. The learned potential PET-MAD-S 1.6, with D3, proposed the sites and paths, and chose the optimiser's steps. It knows no spin, so it was shown N₂ in place of O₂. The search can therefore miss places where O₂ takes an electron from the film or reacts with it. Any structure here was then relaxed on r²SCAN+rVV10's own forces, with a cutoff of 400 eV and VASP's standard PAW datasets for most non-metals. Those settings also gave the vibrations, and leave multiple bonds such as N₂'s about 1% too long. Energies are single points at those structures, with more accurate datasets and a cutoff of 600 eV, in r²SCAN+rVV10, rev-vdW-DF2, PBE0-D3(BJ) and r²SCAN. The last lacks long-range dispersion, and any of them may prefer another site or path than the first's. O₂ is held in its triplet. Energies have no zero-point or thermal term, unless they say so.", "cells": "The film is modelled by 6 periodic cells, with no surface, which were chosen from 8 for a low energy and a wide gap. First the learned potential PET-MAD-S 1.6 quenched them from the melt at a median of about 70 K/ps, with springs to keep hot anions from pairing. r²SCAN, in an earlier build of our DFT code, then aged each by keeping whichever of over 100 local disturbances lowered it, and r²SCAN+rVV10 relaxed it to zero stress. This case tried 5 of them, with their atoms relaxed again in VASP.", "check_against_measurements": "This case has no verdict of its own. r²SCAN+rVV10's medians, with zero-point energy, were compared with measurements by marks that were set beforehand. Plain, melt-quenched amorphous SiO₂ passes, against silica glass. For He, Ne, H₂, O₂, Ar and N₂ the barriers to diffusion are off by 0.11 eV (14%) on average, and the permeabilities, at 200 to 1,000 °C, by a factor of 5. With Kr too, the permeabilities' activation energies are off by 0.16 eV (19%). Ar's barriers are too high, and O₂'s and N₂'s too low. SiO₂ of ordinary density that was built by bond switching is too open: its permeabilities are about 30 times too high, and their activation energies just miss their mark of 25%. A looser set of four barriers to diffusion, whose real films may differ from these cells, is off by 44%, and misses its mark of 35%. He's in amorphous ZrSiO₄ is within 1%, and water's is too low by under 10% in SiO₂ and by about a quarter in porous SiCOH, but H₂'s in hydrogenated carbon is six times too high. Against membranes that probably have pores or defects, with no mark, the activation energies of He and H₂ in SiC:H are six to eight times too high, and in the most methylated SiCOH, He's is about 20% too high and CO₂'s a third of the measured one. So a deposited film may pass a gas far more easily than these cells do.", "known_errors": "These are of the barrier to permeation in r²SCAN+rVV10, with percentages of the values' mean size. A case's cells scatter by 0.42 eV (37%) on average, as a standard deviation, so a median of five is itself rough. In cells of 22 films, nearly all of light elements, eight k-points or single points in a second code (our DFT code) each moved it by under 0.01 eV (under 1%) on average. Relaxing at the final settings moved it by 0.02 eV (1%), mostly through one cell that fell by a fifth. In the learned potential, eight copies of the cell with one molecule lowered it by 0.04 eV (3%) on average, and by up to 0.12 eV, in the 20 that converged. A harder search from another seed gave the same value, to 0.03 eV, in 24 of 28 cells, a lower one in two, a higher one in one, and no path in one. ", "film_alone": {"atoms_in_a_cell": {"O": 75, "Ta": 30}, "density_g_per_cm3": 7.72, "median_gap_at_Γ_eV": {"r²SCAN+rVV10": 3.7, "rev-vdW-DF2": 3.28, "PBE0-D3(BJ)": 5.52, "r²SCAN": 3.71}}, "definitions": "A cell's path is the lowest that was found on which the gas can go on without end, in any one direction, through the periodic film. A window is a narrow place between two voids, and a top is a maximum of the energy along a path. The barrier to permeation is the highest top's energy minus the free gas's, and is negative where the whole path lies below that. The barrier to diffusion is that top's energy minus the cell's lowest site's, for a gas that has come to equilibrium among the sites. The gas has to stay whole, with no new covalent bond, though it may bind to a metal's ion, and H₂O, NH₃, HF and H₂ to any cation. Nothing here includes pinholes, cracks, grain boundaries, pores wider than a cell or transport after a reaction, any of which can carry far more in a real film. The potential searched the windows, dropping any hop in which the gas reacts, and it alone shows that a path joins up. DFT converged those of its tops that could be the highest, and their rivals, and then relaxed to both sides of the highest. A ring is a loop of the film's bonds at that top. The gas is followed in straight lines from the top to the minima on both sides, and may cross the smallest ring well before or after the top, which counts only if that ring is still whole. A larger ring is also named if one was found around the gas at the top. A top's lowest vibration is taken for the one along the path, and is left out. The gas's vibrations are harmonic, with the film held. One whose force constant is negative or under 0.05 eV/Å² is listed as soft, and is raised to that wherever it's used. The film's strain energy is that of its atoms as they stand, with the gas taken away, minus the relaxed film's. Two of the film's atoms count as bonded up to 0.33 Å beyond their covalent radii's sum, but not a metal to a metal, Si or Ge, nor two cations that only share an edge. A bond is listed as broken or made only if their distance also changes by more than 0.5 Å.", "cells_with_a_value": 5, "doubts": ["Some of these results are doubtful; see the notes after them."], "median_barrier_to_permeation_eV": {"r²SCAN+rVV10": 2.02, "rev-vdW-DF2": 2.15, "PBE0-D3(BJ)": 2.43, "r²SCAN": 2.36}, "methods_with_dispersion_agree_on_that": {"on_the_sign": true, "spread_eV": 0.41, "as_a_percent_of_r²SCAN+rVV10's": 20}, "median_barrier_to_diffusion_eV": {"r²SCAN+rVV10": 2.06, "rev-vdW-DF2": 2.03, "PBE0-D3(BJ)": 2.23, "r²SCAN": 2.06}, "r²SCAN+rVV10's_medians_with_the_gas's_zero-point_energy_eV": {"permeation": 2.07, "diffusion": 2.07}, "rough_permeability": {"about": "By transition-state theory at each cell's highest top alone: (kT/h) × (q_top/q_gas) × exp(−E/kT) × L²/(3V) ÷ RT. E is the barrier to permeation with no zero-point energy, L the path's repeat and V the cell's volume. q_top is the partition function of the gas's vibrations there, less the lowest, and q_gas the free ideal gas's in a unit volume, both from the bottoms of their wells. Every method takes r²SCAN+rVV10's vibrations. For a dilute gas, the flux through a film is this times the difference in pressure, divided by the thickness. It leaves out other paths and tops, tunnelling, the film's own motion and any change in the film on heating. It's therefore uncertain by a power of ten at best, and by many where the barrier is high, the film is cold or the cells differ.", "median_log10_of_mol_per_m_s_Pa": {"25 °C": {"r²SCAN+rVV10": -50.4, "rev-vdW-DF2": -52.8, "PBE0-D3(BJ)": -57.6, "r²SCAN": -56.1}, "200 °C": {"r²SCAN+rVV10": -37.6, "rev-vdW-DF2": -39.1, "PBE0-D3(BJ)": -42.2, "r²SCAN": -41.2}, "400 °C": {"r²SCAN+rVV10": -31.0, "rev-vdW-DF2": -32.1, "PBE0-D3(BJ)": -34.3, "r²SCAN": -33.6}}, "r²SCAN+rVV10's_in_each_cell": {"25 °C": [-50.3, -70.3, -50.4, -29.0, -58.0], "200 °C": [-37.6, -50.1, -37.4, -24.0, -42.3], "400 °C": [-31.0, -39.9, -30.8, -21.4, -34.4]}}, "by_cell": {"cell 1": {"search": "The potential tried 72 windows and relaxed 69 hops among 48 sites, in 51,284 force calls. The path repeats after 11.3 Å. DFT was run at 2 of its 5 tops, and at 2 of rival paths. It found a dip beside the highest, and so searched on beyond that.", "highest_top": {"energy_above_the_free_gas_eV": {"r²SCAN+rVV10": 1.99, "rev-vdW-DF2": 2.14, "PBE0-D3(BJ)": 2.43, "r²SCAN": 2.33}, "r²SCAN+rVV10": {"it_is": "a converged saddle", "zero-point_energy_above_the_free_gas's_eV": 0.06, "gas's_wavenumbers_per_cm": [220, 260, 280, 350, 1450], "gas's_bonds_Å": [1.246], "nearest_contacts_Å": "O···O 2.32, O···Ta 2.33, O···O 2.36, O···O 2.40, O···O 2.49, O···O 2.53", "gas's_Bader_charge": -0.16, "gas's_share_of_its_free_spin": 0.89, "from_its_centre_to_the_untouched_film's_nearest_atom_Å": 1.67, "film's_largest_move_Å": "O 1.08", "film's_strain_energy_eV": 1.18, "film's_bonds_changed": {"made": {"Ta–O": 1}}, "gas's_atoms_from_its_centre_Å": "O -0.48 0.38 0.11; O 0.48 -0.38 -0.11", "film's_atoms_within_4_Å_of_that_centre": "O 1.55 0.71 1.68; Ta -0.95 -2.21 -0.20; O -0.67 -1.73 1.63; O -0.12 -1.71 -1.92; O 0.32 2.57 -0.44; O 1.35 0.51 -2.31; Ta 0.65 2.34 1.33; O -2.55 -0.91 -0.85; O -1.23 1.43 -2.26; O -1.03 1.85 2.28; O -2.91 0.34 1.68; Ta 0.48 2.22 -2.52; O 0.41 -3.56 -0.10; Ta 1.47 -1.25 -3.11; O 3.60 -1.07 0.73; Ta -2.70 0.31 -2.74; Ta 2.96 -0.29 2.48"}}, "barrier_to_diffusion_eV": {"r²SCAN+rVV10": 2.06, "rev-vdW-DF2": 2.03, "PBE0-D3(BJ)": 2.23, "r²SCAN": 2.06}, "the_step_across_that_top_in_r²SCAN+rVV10": {"gas's_move_Å": 2.9, "film's_largest_move_Å": 0.4, "smallest_ring_found_that_the_gas_passes_through": "Ta₆O₆", "top_above_the_minima_on_its_two_sides,_at_the_relaxations'_settings_eV": [0.07, 0.5]}}, "cell 2": {"search": "The potential tried 73 windows and relaxed 97 hops among 63 sites, in 72,632 force calls. The path repeats after 10.7 Å. DFT was run at 8 of its 19 tops, and at 5 of rival paths. It found a dip beside the highest, and so searched on beyond that.", "highest_top": {"energy_above_the_free_gas_eV": {"r²SCAN+rVV10": 3.17, "rev-vdW-DF2": 3.23, "PBE0-D3(BJ)": 3.58, "r²SCAN": 3.54}, "r²SCAN+rVV10": {"it_is": "a converged saddle", "zero-point_energy_above_the_free_gas's_eV": 0.06, "gas's_wavenumbers_per_cm": [170, 290, 340, 360, 1430], "gas's_bonds_Å": [1.245], "nearest_contacts_Å": "O···O 2.25, O···Ta 2.30, O···O 2.32, O···O 2.33, O···O 2.52, O···O 2.53", "gas's_Bader_charge": -0.17, "gas's_share_of_its_free_spin": 0.9, "from_its_centre_to_the_untouched_film's_nearest_atom_Å": 1.8, "film's_largest_move_Å": "O 0.97", "film's_strain_energy_eV": 2.17, "film's_bonds_changed": {"broken": {"Ta–O": 2}, "made": {"Ta–O": 2}}, "gas's_atoms_from_its_centre_Å": "O -0.33 0.08 -0.52; O 0.33 -0.08 0.52", "film's_atoms_within_4_Å_of_that_centre": "O -0.82 1.71 1.27; O 1.87 -1.38 -0.62; O -1.75 -1.75 -0.19; Ta -0.39 -1.99 -1.53; O 1.40 1.79 -1.33; O 0.81 -0.83 -2.59; Ta -0.18 2.98 -0.32; O -0.17 -0.74 2.90; O 0.49 -2.91 0.87; Ta 2.53 0.05 -1.82; Ta -1.07 0.89 2.88; O -1.31 2.36 -1.76; O 2.20 1.18 2.08; O -1.46 0.00 -3.14; O 3.37 0.93 -0.23; Ta 2.46 -2.71 0.79; O 1.52 3.42 0.51; O -2.76 -0.06 2.63; Ta -0.14 -2.72 2.70; O -3.52 1.32 -1.15"}}, "barrier_to_diffusion_eV": {"r²SCAN+rVV10": 2.8, "rev-vdW-DF2": 2.65, "PBE0-D3(BJ)": 3.02, "r²SCAN": 2.82}, "the_step_across_that_top_in_r²SCAN+rVV10": {"gas's_move_Å": 2.1, "film's_largest_move_Å": 1.3, "smallest_ring_found_that_the_gas_passes_through": "Ta₆O₆", "top_above_the_minima_on_its_two_sides,_at_the_relaxations'_settings_eV": [1.77, 0.65]}}, "cell 3": {"search": "The potential tried 71 windows and relaxed 54 hops among 43 sites, in 34,075 force calls. The path repeats after 11.6 Å. DFT was run at 5 of its 9 tops, and at 0 of rival paths.", "highest_top": {"energy_above_the_free_gas_eV": {"r²SCAN+rVV10": 2.02, "rev-vdW-DF2": 2.15, "PBE0-D3(BJ)": 2.32, "r²SCAN": 2.36}, "r²SCAN+rVV10": {"it_is": "the highest of a few structures that were relaxed across the path, as no saddle converged near the proposed one", "zero-point_energy_above_the_free_gas's_eV": 0.05, "gas's_wavenumbers_per_cm": [150, 180, 200, 350, 1590], "gas's_bonds_Å": [1.223], "nearest_contacts_Å": "O···O 2.29, O···O 2.37, O···O 2.45, O···O 2.51, O···O 2.72, O···Ta 2.79", "gas's_Bader_charge": -0.08, "gas's_share_of_its_free_spin": 0.94, "from_its_centre_to_the_untouched_film's_nearest_atom_Å": 2.19, "film's_largest_move_Å": "O 1.52", "film's_strain_energy_eV": 1.42, "part_of_that_which_stays_once_the_film_is_relaxed_without_the_gas_eV": 0.52, "film's_bonds_changed": {"broken": {"Ta–O": 1}, "made": {"Ta–O": 1}}, "gas's_atoms_from_its_centre_Å": "O 0.01 0.61 0.00; O -0.01 -0.61 0.00", "film's_atoms_within_4_Å_of_that_centre": "O 0.78 0.59 2.16; O -2.22 -0.26 -1.15; O -0.56 1.36 -2.17; O 2.02 -0.18 -1.75; O -2.35 0.23 1.62; O 1.05 -2.81 0.26; Ta 1.30 1.46 -2.34; Ta 2.32 -1.84 -0.89; Ta -1.01 0.84 2.86; O 1.62 2.74 -1.10; O -1.54 -2.69 -1.53; O -1.21 2.65 1.90; Ta -2.46 1.47 -2.17; O 3.31 -1.27 0.61; Ta -3.65 -0.44 0.25; O 1.17 -2.73 -2.20; O 1.20 -2.36 2.87"}}, "barrier_to_diffusion_eV": {"r²SCAN+rVV10": 2.02, "rev-vdW-DF2": 1.97, "PBE0-D3(BJ)": 2.09, "r²SCAN": 2.04}, "the_step_across_that_top_in_r²SCAN+rVV10": {"gas's_move_Å": 0.4, "film's_largest_move_Å": 2.4, "top_above_the_minima_on_its_two_sides,_at_the_relaxations'_settings_eV": [1.3, 0.49]}}, "cell 4": {"search": "The potential tried 71 windows and relaxed 10 hops among 30 sites, in 15,999 force calls. The path repeats after 11.6 Å. DFT was run at 1 of its 4 tops, and at 0 of rival paths. It found a dip beside the highest, and so searched on beyond that.", "highest_top": {"energy_above_the_free_gas_eV": {"r²SCAN+rVV10": 0.75, "rev-vdW-DF2": 0.91, "PBE0-D3(BJ)": 1.08, "r²SCAN": 1.07}, "r²SCAN+rVV10": {"it_is": "a converged saddle", "zero-point_energy_above_the_free_gas's_eV": 0.05, "gas's_wavenumbers_per_cm": [170, 210, 240, 260, 1570], "gas's_bonds_Å": [1.229], "nearest_contacts_Å": "O···O 2.51, O···O 2.55, O···O 2.60, O···O 2.61, O···O 2.66, O···O 2.70", "gas's_Bader_charge": -0.11, "gas's_share_of_its_free_spin": 0.95, "from_its_centre_to_the_untouched_film's_nearest_atom_Å": 1.72, "film's_largest_move_Å": "O 0.85", "film's_strain_energy_eV": 0.39, "film's_bonds_changed": "none", "gas's_atoms_from_its_centre_Å": "O 0.27 -0.34 -0.43; O -0.27 0.34 0.43", "film's_atoms_within_4_Å_of_that_centre": "O 1.64 1.73 -0.79; O 2.21 0.04 1.45; O -2.39 0.39 -1.09; O 0.45 -2.44 1.01; O -1.76 -1.98 -1.13; Ta -2.68 -1.05 0.43; O -0.12 0.49 -2.93; O -2.20 -0.27 2.07; Ta -1.54 -0.81 -2.67; Ta 3.08 0.94 0.13; Ta 1.60 -1.74 2.22; Ta 1.62 1.14 -2.69; O -0.84 2.79 -1.73; O 2.91 -0.01 -1.78; O 0.58 -0.54 3.42; O -2.18 -2.73 1.13; O -2.66 2.53 0.77; Ta -2.60 2.51 -1.07; Ta -0.92 -3.71 -0.01; O -1.09 1.74 3.30"}}, "barrier_to_diffusion_eV": {"r²SCAN+rVV10": 0.96, "rev-vdW-DF2": 0.93, "PBE0-D3(BJ)": 1.14, "r²SCAN": 0.99}, "the_step_across_that_top_in_r²SCAN+rVV10": {"gas's_move_Å": 1.6, "film's_largest_move_Å": 0.3, "smallest_ring_found_that_the_gas_passes_through": "Ta₆O₆", "top_above_the_minima_on_its_two_sides,_at_the_relaxations'_settings_eV": [0.01, 0.38]}}, "cell 5": {"search": "The potential tried 72 windows and relaxed 40 hops among 37 sites, in 42,841 force calls. The path repeats after 11.2 Å. DFT was run at 2 of its 6 tops, and at 8 of rival paths. It found a dip beside the highest, and so searched on beyond that.", "highest_top": {"energy_above_the_free_gas_eV": {"r²SCAN+rVV10": 2.45, "rev-vdW-DF2": 2.51, "PBE0-D3(BJ)": 2.89, "r²SCAN": 2.8}, "r²SCAN+rVV10": {"it_is": "a converged saddle", "zero-point_energy_above_the_free_gas's_eV": 0.06, "gas's_wavenumbers_per_cm": [190, 260, 300, 310, 1480], "gas's_bonds_Å": [1.24], "nearest_contacts_Å": "O···O 2.34, O···Ta 2.36, O···O 2.46, O···O 2.50, O···O 2.50, O···O 2.61", "gas's_Bader_charge": -0.15, "gas's_share_of_its_free_spin": 0.91, "from_its_centre_to_the_untouched_film's_nearest_atom_Å": 1.22, "film's_largest_move_Å": "O 1.30", "film's_strain_energy_eV": 1.89, "film's_bonds_changed": {"broken": {"Ta–O": 3}, "made": {"Ta–O": 2}}, "gas's_atoms_from_its_centre_Å": "O -0.27 -0.41 0.38; O 0.27 0.41 -0.38", "film's_atoms_within_4_Å_of_that_centre": "O 0.00 -1.78 -1.66; O 1.70 0.34 1.72; Ta 1.79 -0.79 -1.72; O 2.12 -1.60 -0.02; O -2.60 -0.46 0.44; O -1.45 2.23 -0.34; Ta 0.27 1.36 2.34; O -1.87 0.51 -2.13; O -1.57 0.88 2.33; O 0.90 0.46 -2.91; O 0.59 2.90 1.34; Ta -3.02 1.05 -0.62; O 0.88 -2.24 2.40; O 3.06 0.57 -1.41; Ta 2.55 -1.40 1.83; Ta -2.55 -0.81 2.38; Ta -0.71 1.39 -3.30; O -1.71 -2.48 2.22; O 0.31 -0.04 3.85"}}, "barrier_to_diffusion_eV": {"r²SCAN+rVV10": 2.82, "rev-vdW-DF2": 2.8, "PBE0-D3(BJ)": 3.15, "r²SCAN": 2.88}, "the_step_across_that_top_in_r²SCAN+rVV10": {"gas's_move_Å": 1.4, "film's_largest_move_Å": 1.0, "smallest_ring_found_that_the_gas_passes_through": "Ta₆O₆", "top_above_the_minima_on_its_two_sides,_at_the_relaxations'_settings_eV": [0.43, 0.12]}}}, "notes_on_the_results": {"doubts": ["In r²SCAN+rVV10 the gas stops in a dip beside cell 2's highest top, and the top beyond that dip wasn't found, so the value is only a lower bound for that path.", "In cell 2, r²SCAN+rVV10 confirmed no saddle at 2 of the path's tops, and slid well aside and below the proposal there, so the value may be too low.", "The search in cell 2 stopped at its limit, so a lower path is more likely to have been missed there.", "Across cell 3's highest top the gas's centre moves only 0.4 Å, so there it only turns or shifts, and a lower path may avoid that."]}, "run_times": ["r²SCAN+rVV10 relaxation and vibrations of the free gas, in VASP (2 atoms): 442 s on 16 vCPUs (AMD EPYC).", "single points in r²SCAN+rVV10, then rev-vdW-DF2, then r²SCAN, then PBE0-D3(BJ), in VASP, 16 runs (2 to 107 atoms): 340 to 16,216 s each on 16 vCPUs (AMD EPYC, Intel Xeon).", "r²SCAN+rVV10 relaxation of the film alone, in VASP, 10 runs (105 atoms): 457 to 2,150 s each on 16 vCPUs (AMD EPYC, Intel Xeon).", "the search for sites and paths with the learned potential PET-MAD-S 1.6, 5 runs (107 atoms): 3,043 to 10,061 s each on 16 vCPUs (AMD EPYC).", "r²SCAN+rVV10 relaxation of the gas at a site, in VASP, 13 runs (107 atoms): 668 to 3,205 s each on 16 vCPUs (AMD EPYC, Intel Xeon).", "r²SCAN+rVV10 search for the saddle at a top, in VASP, 38 runs (107 atoms): 1,343 to 10,757 s each on 16 vCPUs (AMD EPYC, Intel Xeon).", "r²SCAN+rVV10 relaxations from both sides of the highest top, in VASP, 6 runs (107 atoms): 2,216 to 6,479 s each on 16 vCPUs (AMD EPYC, Intel Xeon).", "single points in r²SCAN+rVV10, in VASP, 10 runs (105 atoms): 382 to 1,133 s each on 16 vCPUs (AMD EPYC).", "r²SCAN+rVV10 vibrations of the gas in the held film, in VASP, 10 runs (107 atoms): 1,591 to 4,148 s each on 16 vCPUs (AMD EPYC, Intel Xeon)."]}